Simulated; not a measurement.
{"formula": "BaB4O7", "space_group": "Pmn2_1", "property": "infrared spectrum", "method": {"name": "r²SCAN, from the harmonic vibrations at Γ and the Born charges", "program": "dft", "known_error": "In our tests of r²SCAN on 200 measured infrared and Raman lines of 41 crystals, half of the frequencies were within 1.6% and nine in ten within 7%, soft ones worst, but no intensity was compared with a measurement."}, "notes": ["By symmetry, the optical modes are 17A2, seen in Raman spectra alone; and 18A1 + 16B1 + 18B2, seen in both Raman and infrared spectra.", "Only a few kinds of bond are examined in naming a mode's motion, so it may also stretch others.", "The lines are at their harmonic, transverse frequencies. Stability away from Γ wasn't calculated. Intensities are areas, averaged over directions and for a mole of the formula as it's written. A relative one has the largest as 100, and is null where symmetry forbids the line. Brackets give the direction of the field that is absorbed. Only the main shares of the kinetic energy are given.", "The remaining notes are on the crystal's structure and ground state.", "The gap in r²SCAN is typically 20 to 30% too narrow, by our tests."], "caution": "Some of these results are doubtful; see the notes after them.", "values": {"infrared_active_lines": 52, "strongest_line_cm-1": 748, "its_intensity_km_per_mol": 1696, "total_intensity_km_per_mol": 12443, "highest_polar_longitudinal_frequency_cm-1": 1346, "lines": [{"frequency_cm-1": 93, "symmetry": "A1 (∥ c)", "relative_intensity": 0, "raman_active": true, "kinetic_energy": "Ba 93%"}, {"frequency_cm-1": 99, "symmetry": "B2 (∥ b)", "relative_intensity": 0, "raman_active": true, "kinetic_energy": "Ba 97%"}, {"frequency_cm-1": 138, "symmetry": "A2", "relative_intensity": null, "raman_active": true, "kinetic_energy": "Ba 98%"}, {"frequency_cm-1": 142, "symmetry": "A1 (∥ c)", "relative_intensity": 7, "raman_active": true, "kinetic_energy": "Ba 52%, O 37%"}, {"frequency_cm-1": 145, "symmetry": "B2 (∥ b)", "relative_intensity": 8, "raman_active": true, "kinetic_energy": "Ba 51%, O 38%"}, {"frequency_cm-1": 154, "symmetry": "B1 (∥ a)", "relative_intensity": 7, "raman_active": true, "kinetic_energy": "Ba 45%, O 42%"}, {"frequency_cm-1": 176, "symmetry": "B1 (∥ a)", "relative_intensity": 1, "raman_active": true, "kinetic_energy": "O 69%, B 24%"}, {"frequency_cm-1": 178, "symmetry": "A2", "relative_intensity": null, "raman_active": true, "kinetic_energy": "O 73%, B 27%"}, {"frequency_cm-1": 253, "symmetry": "B2 (∥ b)", "relative_intensity": 0, "raman_active": true, "kinetic_energy": "O 85%"}, {"frequency_cm-1": 259, "symmetry": "A2", "relative_intensity": null, "raman_active": true, "kinetic_energy": "O 90%"}, {"frequency_cm-1": 269, "symmetry": "A1 (∥ c)", "relative_intensity": 0, "raman_active": true, "kinetic_energy": "O 85%"}, {"frequency_cm-1": 276, "symmetry": "B1 (∥ a)", "relative_intensity": 0, "raman_active": true, "kinetic_energy": "O 96%"}, {"frequency_cm-1": 282, "symmetry": "B2 (∥ b)", "relative_intensity": 0, "raman_active": true, "kinetic_energy": "O 84%"}, {"frequency_cm-1": 295, "symmetry": "A1 (∥ c)", "relative_intensity": 0, "raman_active": true, "kinetic_energy": "O 82%, B 17%"}, {"frequency_cm-1": 297, "symmetry": "B2 (∥ b)", "relative_intensity": 1, "raman_active": true, "kinetic_energy": "O 83%, B 16%"}, {"frequency_cm-1": 332, "symmetry": "A2", "relative_intensity": null, "raman_active": true, "kinetic_energy": "O 91%"}, {"frequency_cm-1": 353, "symmetry": "A1 (∥ c)", "relative_intensity": 2, "raman_active": true, "kinetic_energy": "O 93%"}, {"frequency_cm-1": 415, "symmetry": "B2 (∥ b)", "relative_intensity": 0, "raman_active": true, "kinetic_energy": "O 91%"}, {"frequency_cm-1": 418, "symmetry": "A1 (∥ c)", "relative_intensity": 0, "raman_active": true, "kinetic_energy": "O 96%"}, {"frequency_cm-1": 418, "symmetry": "A2", "relative_intensity": null, "raman_active": true, "kinetic_energy": "O 92%"}, {"frequency_cm-1": 422, "symmetry": "B1 (∥ a)", "relative_intensity": 0, "raman_active": true, "kinetic_energy": "O 82%, B 18%"}, {"frequency_cm-1": 473, "symmetry": "A1 (∥ c)", "relative_intensity": 0, "raman_active": true, "kinetic_energy": "O 88%"}, {"frequency_cm-1": 491, "symmetry": "A2", "relative_intensity": null, "raman_active": true, "kinetic_energy": "O 60%, B 40%"}, {"frequency_cm-1": 505, "symmetry": "B2 (∥ b)", "relative_intensity": 0, "raman_active": true, "kinetic_energy": "O 97%"}, {"frequency_cm-1": 507, "symmetry": "B1 (∥ a)", "relative_intensity": 0, "raman_active": true, "kinetic_energy": "O 95%"}, {"frequency_cm-1": 513, "symmetry": "A2", "relative_intensity": null, "raman_active": true, "kinetic_energy": "O 65%, B 35%"}, {"frequency_cm-1": 529, "symmetry": "B2 (∥ b)", "relative_intensity": 4, "raman_active": true, "kinetic_energy": "O 92%"}, {"frequency_cm-1": 554, "symmetry": "A1 (∥ c)", "relative_intensity": 14, "raman_active": true, "kinetic_energy": "O 67%, B 33%"}, {"frequency_cm-1": 588, "symmetry": "A2", "relative_intensity": null, "raman_active": true, "kinetic_energy": "B 68%, O 32%", "motion": "stretches B–O"}, {"frequency_cm-1": 593, "symmetry": "A1 (∥ c)", "relative_intensity": 20, "raman_active": true, "kinetic_energy": "B 58%, O 42%", "motion": "stretches B–O"}, {"frequency_cm-1": 594, "symmetry": "B1 (∥ a)", "relative_intensity": 2, "raman_active": true, "kinetic_energy": "O 84%, B 16%"}, {"frequency_cm-1": 605, "symmetry": "A2", "relative_intensity": null, "raman_active": true, "kinetic_energy": "O 59%, B 41%"}, {"frequency_cm-1": 608, "symmetry": "B1 (∥ a)", "relative_intensity": 14, "raman_active": true, "kinetic_energy": "B 64%, O 36%", "motion": "stretches B–O"}, {"frequency_cm-1": 610, "symmetry": "B2 (∥ b)", "relative_intensity": 6, "raman_active": true, "kinetic_energy": "O 88%"}, {"frequency_cm-1": 614, "symmetry": "A1 (∥ c)", "relative_intensity": 3, "raman_active": true, "kinetic_energy": "O 86%"}, {"frequency_cm-1": 641, "symmetry": "B1 (∥ a)", "relative_intensity": 18, "raman_active": true, "kinetic_energy": "O 60%, B 40%"}, {"frequency_cm-1": 671, "symmetry": "A1 (∥ c)", "relative_intensity": 3, "raman_active": true, "kinetic_energy": "O 64%, B 36%"}, {"frequency_cm-1": 672, "symmetry": "B2 (∥ b)", "relative_intensity": 19, "raman_active": true, "kinetic_energy": "B 57%, O 43%", "motion": "stretches B–O"}, {"frequency_cm-1": 673, "symmetry": "A2", "relative_intensity": null, "raman_active": true, "kinetic_energy": "O 69%, B 31%", "motion": "stretches B–O"}, {"frequency_cm-1": 687, "symmetry": "A1 (∥ c)", "relative_intensity": 86, "raman_active": true, "kinetic_energy": "O 56%, B 44%", "motion": "stretches B–O"}, {"frequency_cm-1": 722, "symmetry": "A2", "relative_intensity": null, "raman_active": true, "kinetic_energy": "O 80%, B 20%"}, {"frequency_cm-1": 737, "symmetry": "B1 (∥ a)", "relative_intensity": 7, "raman_active": true, "kinetic_energy": "O 58%, B 42%", "motion": "stretches B–O"}, {"frequency_cm-1": 748, "symmetry": "B2 (∥ b)", "relative_intensity": 100, "raman_active": true, "kinetic_energy": "O 51%, B 49%", "motion": "stretches B–O"}, {"frequency_cm-1": 774, "symmetry": "B1 (∥ a)", "relative_intensity": 6, "raman_active": true, "kinetic_energy": "O 80%, B 20%"}, {"frequency_cm-1": 779, "symmetry": "A2", "relative_intensity": null, "raman_active": true, "kinetic_energy": "O 84%, B 16%"}, {"frequency_cm-1": 790, "symmetry": "A1 (∥ c)", "relative_intensity": 3, "raman_active": true, "kinetic_energy": "O 86%"}, {"frequency_cm-1": 790, "symmetry": "B2 (∥ b)", "relative_intensity": 4, "raman_active": true, "kinetic_energy": "O 92%"}, {"frequency_cm-1": 863, "symmetry": "A1 (∥ c)", "relative_intensity": 4, "raman_active": true, "kinetic_energy": "B 52%, O 48%", "motion": "stretches B–O"}, {"frequency_cm-1": 866, "symmetry": "B1 (∥ a)", "relative_intensity": 33, "raman_active": true, "kinetic_energy": "O 64%, B 36%", "motion": "stretches B–O"}, {"frequency_cm-1": 870, "symmetry": "B2 (∥ b)", "relative_intensity": 26, "raman_active": true, "kinetic_energy": "O 72%, B 28%", "motion": "stretches B–O"}, {"frequency_cm-1": 915, "symmetry": "B1 (∥ a)", "relative_intensity": 1, "raman_active": true, "kinetic_energy": "B 82%, O 18%", "motion": "stretches B–O"}, {"frequency_cm-1": 920, "symmetry": "B2 (∥ b)", "relative_intensity": 18, "raman_active": true, "kinetic_energy": "B 88%", "motion": "stretches B–O"}, {"frequency_cm-1": 923, "symmetry": "A2", "relative_intensity": null, "raman_active": true, "kinetic_energy": "B 66%, O 34%", "motion": "stretches B–O"}, {"frequency_cm-1": 948, "symmetry": "B1 (∥ a)", "relative_intensity": 83, "raman_active": true, "kinetic_energy": "O 58%, B 42%", "motion": "stretches B–O"}, {"frequency_cm-1": 950, "symmetry": "B2 (∥ b)", "relative_intensity": 3, "raman_active": true, "kinetic_energy": "B 65%, O 35%", "motion": "stretches B–O"}, {"frequency_cm-1": 976, "symmetry": "B1 (∥ a)", "relative_intensity": 25, "raman_active": true, "kinetic_energy": "B 60%, O 40%", "motion": "stretches B–O"}, {"frequency_cm-1": 986, "symmetry": "A1 (∥ c)", "relative_intensity": 66, "raman_active": true, "kinetic_energy": "B 63%, O 37%", "motion": "stretches B–O"}, {"frequency_cm-1": 992, "symmetry": "A2", "relative_intensity": null, "raman_active": true, "kinetic_energy": "B 65%, O 35%", "motion": "stretches B–O"}, {"frequency_cm-1": 1010, "symmetry": "A1 (∥ c)", "relative_intensity": 0, "raman_active": true, "kinetic_energy": "B 91%", "motion": "stretches B–O"}, {"frequency_cm-1": 1028, "symmetry": "B2 (∥ b)", "relative_intensity": 24, "raman_active": true, "kinetic_energy": "B 76%, O 24%", "motion": "stretches B–O"}, {"frequency_cm-1": 1059, "symmetry": "A2", "relative_intensity": null, "raman_active": true, "kinetic_energy": "O 62%, B 38%", "motion": "stretches B–O"}, {"frequency_cm-1": 1064, "symmetry": "B1 (∥ a)", "relative_intensity": 2, "raman_active": true, "kinetic_energy": "B 55%, O 45%", "motion": "stretches B–O"}, {"frequency_cm-1": 1065, "symmetry": "B2 (∥ b)", "relative_intensity": 29, "raman_active": true, "kinetic_energy": "B 60%, O 40%", "motion": "stretches B–O"}, {"frequency_cm-1": 1101, "symmetry": "A2", "relative_intensity": null, "raman_active": true, "kinetic_energy": "B 76%, O 23%", "motion": "stretches B–O"}, {"frequency_cm-1": 1113, "symmetry": "A1 (∥ c)", "relative_intensity": 1, "raman_active": true, "kinetic_energy": "B 74%, O 26%", "motion": "stretches B–O"}, {"frequency_cm-1": 1136, "symmetry": "A2", "relative_intensity": null, "raman_active": true, "kinetic_energy": "B 51%, O 49%", "motion": "stretches B–O"}, {"frequency_cm-1": 1149, "symmetry": "A1 (∥ c)", "relative_intensity": 22, "raman_active": true, "kinetic_energy": "O 52%, B 48%", "motion": "stretches B–O"}, {"frequency_cm-1": 1219, "symmetry": "B1 (∥ a)", "relative_intensity": 59, "raman_active": true, "kinetic_energy": "B 64%, O 36%", "motion": "stretches B–O"}, {"frequency_cm-1": 1344, "symmetry": "B2 (∥ b)", "relative_intensity": 1, "raman_active": true, "kinetic_energy": "B 66%, O 34%", "motion": "stretches B–O"}]}, "structure": {"cell": {"a": 10.951, "b": 4.52, "c": 4.301}, "sites": [["Ba", "2a", 0, 0.2199, 0], ["B", "4b", 0.1232, 0.6752, 0.4689], ["B", "4b", 0.2481, 0.8219, -0.0026], ["O", "2a", 0, 0.7529, 0.5701], ["O", "4b", 0.1377, 0.7347, 0.1404], ["O", "4b", 0.1482, 0.3656, 0.5344], ["O", "4b", 0.2174, 0.8766, 0.6441]], "relaxed_in": "r²SCAN", "starting_structure": "a calculated one from the Alexandria database"}, "ground_state": {"method": "r²SCAN", "program": "dft", "energy_above_hull_meV_per_atom": 0, "magnetic_order": "none"}, "notes_on_the_results": {"notes": ["The second strongest line, at 687 cm⁻¹, is 86% as strong as the strongest, so a small error could make them change places.", "The Born charges, as means over directions and each element's atoms, are 2.82 for Ba, 2.60 for B and −1.89 for O. A line's dipole needn't follow from the mean Born charges, since their principal values run from −2.78 to −1.17 for O."]}, "run_times": {"this_property": ["r²SCAN DFPT Γ-point phonons, permittivity and Born charges with their ground state (24 atoms, 48 k-points, further k-points of its own for the field's response): 33 s on 16 vCPUs (AMD EPYC)."]}}